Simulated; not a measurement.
{"formula": "SrAuZn2Ga", "space_group": "I4mm", "property": "electron–phonon coupling and superconductivity", "method": {"name": "An attempt at harmonic phonons and their coupling to the electrons by linear response in PBEsol, with spin–orbit coupling", "program": "dft", "known_error": "In our tests on 11 heavy superconductors it gave 0.4 to 3.4 times the measured transition temperatures, and typically 0.8 times."}, "notes": ["The second relaxation has no spin–orbit coupling.", "It's in PBEsol since we don't run r²SCAN's linear response with spin–orbit coupling."], "values": {"electron_phonon_coupling_lambda": null, "superconducting_temperature_K": null}, "structure": {"cell": {"a": 4.412, "c": 10.637}, "sites": [["Sr", "2a", 0, 0, 0], ["Au", "2a", 0, 0, 0.3829], ["Zn", "4b", 0, 0.5, 0.2462], ["Ga", "2a", 0, 0, 0.6252]], "relaxed_in": "r²SCAN", "starting_structure": "a calculated one from the Open Quantum Materials Database"}, "ground_state": {"method": "r²SCAN", "program": "dft", "energy_above_hull_meV_per_atom": 10, "magnetic_order": "none"}, "notes_on_the_results": {"notes": ["No value is given. Its phonons are real at the calculated wavevectors but come out imaginary between them, as they do in a crystal that is nearly unstable, or on a mesh that is too coarse. One such is 2.5i meV, which may be a real instability or the interpolation's fault. There were 3 runs, in which the phonons' mesh, the k-points and the Fermi surface's mesh stood for supercells of the following widths. At 12, 37 and 99 Å, a calculated phonon was imaginary, at 1.6i meV. At 16, 33 and 98 Å, a calculated phonon was imaginary, at 1.5i meV. At 22, 44 and 131 Å, some phonons came out imaginary between the calculated wavevectors. No larger mesh was tried, by our limits on a calculation's memory and time. For the linear response, the crystal was first relaxed again in PBEsol, where its volume is 2.3% smaller."]}, "run_times": {"this_property": ["PBEsol single point, 2 runs (5 atoms): 8 s (75 k-points) and 12 s (864 k-points) on 4 vCPUs (Intel Xeon).", "PBEsol relaxation (5 atoms, 400 k-points, 5 steps): 19 s on 4 vCPUs (Intel Xeon).", "PBEsol+SOC DFPT electron–phonon coupling with its ground state, Boltzmann resistivity and Eliashberg equations, completed despite an imaginary phonon, 3 runs (5 atoms): from 98 min (256 k-points, 32-point q-mesh, 6,912-point fine k- and q-mesh) to 13 h (600 k-points, 75-point q-mesh, 16,200-point fine k- and q-mesh) on 60 vCPUs (Intel Xeon), summing to 19 h.", "Together these used 1159 vCPU-hours."]}}